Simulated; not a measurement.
{"formula": "Fe4Nb2O9", "space_group": "Cc", "property": "band gap and magnetic moments under pressure", "method": {"name": "r²SCAN+U (U = 2.5 eV on Fe), from cells of slightly less and more volume with the shape and atoms relaxed, at 0 K", "program": "dft", "known_error": "In our tests of r²SCAN on nine mostly stiff crystals without moments, the gap's dE/d ln V was on average 1.0 eV from the measured one and its dE/dP 7 meV per GPa, though a soft crystal's error per GPa can be many times that, and those tests say nothing of a magnet's slopes."}, "notes": ["The remaining notes are on the crystal's structure and ground state.", "In our tests on oxides, the gap in r²SCAN with a U missed measured ones by 0.5 eV on average, and was about as often too wide as too narrow.", "r²SCAN+U can choose the wrong magnetic order, or give one to a crystal that really has none.", "With a U, an order of the d orbitals can distort a crystal far more than it really does."], "caution": "The crystal's structure or ground state is in some doubt; see the notes after the results.", "values": {"gap_slope_with_pressure_meV_per_GPa": -14.0, "gap_slope_with_log_volume_eV": 2.3, "least_direct_gap_slope_with_log_volume_eV": 2.57, "log_moment_slope_with_log_volume": 0.09, "hydrostatic_bulk_modulus_GPa": 164}, "measured": ["Measured on Fe4Nb2O9 (trigonal, corundum-derived, P-3c1): bulk modulus 155 GPa (powder, 300 K, high-pressure XRD equation of state)."], "structure": {"cell": {"a": 9.058, "b": 5.233, "c": 14.249, "beta": 90.03}, "sites": [["Fe", "4a", 0, 0.0045, 0], ["Fe", "4a", 0.0044, 0.0156, 0.7069], ["Fe", "4a", 0.3329, 0.0063, 0.8861], ["Fe", "4a", 0.3361, 0.0196, 0.679], ["Nb", "4a", 0.1633, 0.4876, 0.0502], ["Nb", "4a", 0.1701, 0.4782, 0.3353], ["O", "4a", 0.0032, 0.3251, 0.2774], ["O", "4a", 0.0063, 0.3321, 0.6122], ["O", "4a", 0.0194, 0.3671, 0.9406], ["O", "4a", 0.1567, 0.1642, 0.1074], ["O", "4a", 0.1619, 0.2063, 0.4457], ["O", "4a", 0.1879, 0.1893, 0.7789], ["O", "4a", 0.3037, 0.3678, 0.9422], ["O", "4a", 0.3264, 0.3024, 0.2776], ["O", "4a", 0.3372, 0.3697, 0.6037]], "relaxed_in": "r²SCAN+U (U = 2.5 eV on Fe)", "starting_structure": "a calculated one from the Materials Project"}, "ground_state": {"method": "r²SCAN+U", "program": "dft", "energy_above_hull_meV_per_atom": 0, "band_gap_eV": 1.88, "magnetic_order": "ferrimagnetic"}, "notes_on_the_results": {"notes": ["With 2% less and more volume (steps of 0.02 in ln V), and the shape and atoms relaxed, in the same magnetic order, the pressure changes by +3.43 and −3.12 GPa, which is a bulk modulus of 164 GPa. Each 1% of volume changes a by 0.32%, b by 0.32% and c by 0.36%, and the angles too.", "The r²SCAN+U gap changes by −46 meV when squeezed and by +46 meV when stretched, so dE/d ln V is 2.30 eV and dE/dP is −14.0 meV per GPa.", "The least direct gap changes by −51 meV when squeezed and by +52 meV when stretched, so its dE/d ln V is 2.57 eV and its dE/dP is −15.7 meV per GPa.", "The integral of the spin density's size, which is 1.03 μB per atom, changes by −0.18% when squeezed and by +0.17% when stretched, so d ln m/d ln V is 0.09.", "The remaining notes are on the crystal's structure and ground state.", "The crystal's relaxation began in space group P-3c1 with 30 atoms in the primitive cell, and didn't keep that symmetry.", "The lowest calculated mixture of competing phases rests on the fitted energy of Fe, with which that metal's compounds are usually off by 0.1 eV for each of its atoms, and seldom by over 0.3. Alloys and other metal-rich compounds of Fe are left out in r²SCAN+U, and one of them might lower the mixture.", "Its opposed Fe moments are equal, as in an antiferromagnet, and it counts as ferrimagnetic only because no symmetry relates their sites."]}, "run_times": {"this_property": ["r²SCAN+U relaxation in a fixed cell, 7 runs (30 atoms, 120 k-points, spin-polarised): from 2.8 min (2 steps) to 13 min (7 steps) on 16 vCPUs (Intel Xeon), summing to 61 min.", "r²SCAN+U single point with band energies, 3 runs (30 atoms, 120 k-points, spin-polarised): from 41 s to 2.9 min (both of those: bands at 38 k-points) on 16 vCPUs, summing to 5.8 min.", "Together these used 18 vCPU-hours."]}}